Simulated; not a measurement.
{"formula": "Cs2Mg3VF12", "space_group": "C2/m", "property": "refractive index and optical absorption", "method": {"name": "r²SCAN+U by independent particles, moved to HSE06's gap, without excitons, local fields, phonons or spin–orbit coupling", "program": "dft", "known_error": "We have no test on magnets, and in our tests on 54 other crystals with direct gaps over 1.2 eV, it missed the refractive index measured below the gap by 3% on average."}, "notes": ["The onsets share the error of HSE06's gap. In our tests on 44 magnetic insulators of 3d metals, HSE06 missed the measured gap, mostly an edge of absorption, by 0.7 eV on average, and was usually too wide.", "Coordinates of k are in the reciprocal axes of the conventional cell.", "The remaining notes are on the crystal's structure and ground state.", "In our tests on five chlorides and bromides, the gap in r²SCAN with a U was up to 1.5 eV too narrow. We have tested no fluoride, whose gap may be several eV too narrow.", "r²SCAN+U can choose the wrong magnetic order, or give one to a crystal that really has none.", "A U can give moments to a compound with one d electron that really has none, as it does the metal SrVO₃, and VO₂, whose ions really pair.", "With a U, an order of the d orbitals can distort a crystal far more than it really does."], "caution": "Some of these results are doubtful; see the notes after them.", "structure": {"cell": {"a": 12.574, "b": 7.263, "c": 7.347, "beta": 125}, "sites": [["Cs", "4i", 0.3873, 0, 0.665], ["Mg", "2a", 0, 0, 0], ["Mg", "4e", 0.25, 0.25, 0], ["V", "2c", 0, 0, 0.5], ["F", "4i", 0.0658, 0, 0.3292], ["F", "4i", 0.3172, 0, 0.0667], ["F", "8j", 0.1168, 0.183, 0.6693], ["F", "8j", 0.1254, 0.1927, 0.0679]], "relaxed_in": "r²SCAN+U (U = 1 eV on V)", "starting_structure": "a calculated one from the Alexandria database"}, "values": {"refractive_index_at_long_wavelengths": 1.48, "electronic_permittivity": 2.18, "refractive_index_at_589_nm": 1.49, "refractive_index_at_589_nm_by_polarisation": {"at 15° from a": 1.48, "along b": 1.49, "at 50° from c": 1.5}, "birefringence_at_long_wavelengths": 0.012, "birefringence_at_589_nm": 0.014, "abbe_number": 56, "onset_of_direct_absorption_at_1_per_μm_eV": 4.95, "onset_above_band_gap_eV": 1.52, "onset_of_direct_absorption_at_10_per_μm_eV": 5.02, "direct_absorption_at_589_nm_per_μm": 0, "efficiency_of_an_ideal_solar_cell_0.5_μm_thick_by_direct_absorption_percent": 0.0}, "ground_state": {"method": "r²SCAN+U", "program": "dft", "energy_above_hull_meV_per_atom": 35, "magnetic_order": "ferromagnetic", "kind_of_order_is_decided_in_this_method": false}, "notes_on_the_results": {"notes": ["Every transition is moved up by 1.91 eV, which makes the least direct gap 3.44 eV, as in HSE06. That is also its band gap, to within 0.02 eV.", "The transition across r²SCAN+U's least direct gap, at the zone-boundary point k = (0.5, 0.5, −0.5), is forbidden or nearly so: its Kane energy 2|p|²/m is under 0.01 eV. No transition at that point up to 3.0 eV higher has a mean Kane energy of 1 eV.", "Direct absorption that is under 1 per μm, but can still matter in a thick piece, begins at the least direct gap of 3.44 eV.", "The polarisations' onsets lie close together: their spread, from where one reaches 1 per μm to where all do, is 0.01 eV.", "Up to 10 eV, the mean ε₂, smoothed by 0.1 eV, has 5 peaks, of which the lowest in energy and the most prominent are 0.39 at 5.1 eV, 0.37 at 5.8 eV, 0.96 at 7.1 eV and 0.98 at 7.8 eV.", "The shift exceeds the gap that it corrects, so the strength of the absorption near the edge is uncertain. Where that absorption is strong, the index is uncertain too, even at long wavelengths. In a magnet one shift for all transitions is crude, and those within an ion's own shell, which colour many such crystals, are missing.", "The remaining notes are on the crystal's structure and ground state.", "The crystal's structure is within 0.1 Å of space group R-3m.", "The crystal's relaxation began in space group R-3m with 18 atoms in the primitive cell, and didn't keep that symmetry.", "The magnetic order is undecided, since the lowest states are too close to rank with confidence. The spins lie 7.3 Å or more apart and hardly couple, so they would be paramagnetic at all but the lowest temperatures."]}, "run_times": {"this_property": ["HSE06 single point with band energies (18 atoms, 3×3×3 k-mesh, bands at 5 k-points, spin-polarised): 31 s on 16 vCPUs (AMD EPYC).", "r²SCAN+U single point with independent-particle optics (18 atoms, 144 k-points, 72-point k-mesh for the optics, 136 bands, k·p interpolation between the k-points, spin-polarised): 53 s on 16 vCPUs (Intel Xeon).", "r²SCAN+U single point with independent-particle optics (18 atoms, 144 k-points, 1 k-point for the optics, 32 empty bands, spin-polarised): 24 s on 16 vCPUs (AMD EPYC).", "Together these used 29 vCPU-minutes."]}}